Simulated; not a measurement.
{"formula": "C3H8ON2", "space_group": "Fdd2", "property": "electronic permittivity and Born charges", "method": {"name": "HSE06 perturbation theory, with the ions held, on the structure from r²SCAN+rVV10", "program": "dft", "known_error": "In our tests of HSE06 on 19 crystals without moments, the electronic permittivity was typically 2% from the measured one, and at worst 35% too low, but no tested crystal was molecular or hydrogen-bonded."}, "notes": ["The indices and the reflectance, at normal incidence, hold well below the gap and above the vibrations, and the polarisability is by Clausius and Mossotti's relation. A single permittivity is a mean over directions, and the single index and the reflectance follow from the mean electronic permittivity. The principal indices are listed lowest first, and the birefringence is their spread.", "Tensors have x along a and y in the plane of a and b, and a Born tensor is that of the atom at its site's listed position, with a row for each direction of the field. An element's sites are numbered in the structure's order.", "The structure's stability wasn't tested in HSE06.", "The remaining notes are on the crystal's structure and ground state.", "In a crystal of molecules, the gap in r²SCAN+rVV10 was typically 35 to 45% narrower than by G₀W₀ in our tests."], "values": {"electronic_permittivity": 2.3, "refractive_index": 1.52, "principal_refractive_indices": [1.475, 1.537, 1.54], "birefringence": 0.065, "reflectance_below_the_gap": 0.042, "electronic_polarisability_Å3_per_formula_unit": 8.52, "electronic_permittivity_tensor": [[2.36, 0, 0], [0, 2.18, 0], [0, 0, 2.37]], "born_charges_e": [{"site": "C1", "mean": 1.92, "tensor": [[2.15, -0.82, 0], [-0.92, 0.93, 0], [0, 0, 2.68]]}, {"site": "C2", "mean": 0.41, "tensor": [[0.52, 0.11, 0.2], [0.26, 0.46, 0.2], [0.1, 0.16, 0.24]]}, {"site": "H1", "mean": 0.02, "tensor": [[-0.02, -0.07, 0.12], [-0.07, 0.09, 0.03], [0.07, 0, 0]]}, {"site": "H2", "mean": 0.02, "tensor": [[0.09, -0.01, -0.14], [-0.03, 0.01, -0.01], [-0.04, 0.06, -0.04]]}, {"site": "H3", "mean": 0.46, "tensor": [[0.24, 0.17, -0.08], [0.09, 0.27, 0.07], [-0.13, 0.16, 0.87]]}, {"site": "H4", "mean": -0.04, "tensor": [[-0.03, 0, -0.05], [0.09, -0.13, -0.13], [0.05, -0.07, 0.04]]}, {"site": "O", "mean": -1.39, "tensor": [[-0.87, 0.06, 0], [0.18, -0.65, 0], [0, 0, -2.65]]}, {"site": "N", "mean": -1.14, "tensor": [[-1.44, 0.2, -0.38], [0.5, -0.86, 0.16], [-0.33, 0, -1.12]]}]}, "structure": {"cell": {"a": 11.108, "b": 18.712, "c": 4.535}, "sites": [["C", "8a", 0, 0, 0], ["C", "16b", 0.0701, 0.1755, 0.2701], ["H", "16b", -0.0005, 0.1639, 0.4302], ["H", "16b", 0.0288, 0.2025, 0.0825], ["H", "16b", 0.0807, 0.4698, 0.8811], ["H", "16b", 0.1083, 0.1248, 0.1943], ["O", "8a", 0, 0, 0.7248], ["N", "16b", 0.0911, 0.4709, 0.6584]], "relaxed_in": "r²SCAN+rVV10", "starting_structure": "a measured one from the Crystallography Open Database"}, "ground_state": {"method": "r²SCAN+rVV10", "program": "dft", "energy_above_hull_meV_per_atom": 96, "magnetic_order": "none"}, "notes_on_the_results": {"notes": ["The remaining notes are on the crystal's structure and ground state.", "Its volume ends 8% smaller than in the measured structure from which it began. The calculation leaves out thermal and zero-point expansion.", "Another structure of this formula, one from the Materials Project in space group P2_1/c, made of separate C₃H₈ON₂ molecules whose atoms are bonded differently, lies 8 meV per atom below the crystal."]}, "run_times": {"this_property": ["HSE06 single point (28 atoms, 15 k-points): 46 s on 16 vCPUs (Intel Xeon).", "HSE06 DFPT permittivity and Born charges with their ground state (28 atoms, 15 k-points): 4.7 min on 32 vCPUs (Intel Xeon).", "Together these used 2.7 vCPU-hours."]}}